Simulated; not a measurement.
{"formula": "BaSiF6", "space_group": "R-3m", "property": "point defect", "of": {"defect": "O on F's site"}, "method": {"name": "HSE06 supercell at one k-point, with the atoms held where r²SCAN left them after a search in PBEsol, and corrected for its size", "program": "VASP 6.6.1, with our DFT code for the band gap and the permittivities, and pydefect 0.10.1 for the correction", "known_error": "Only two deep acceptors' levels were checked, which were 0.06 and 0.13 eV deeper than measured."}, "notes": ["Charges from +1 to −1 were calculated, in a supercell of 64 atoms whose images lie 9.5 Å apart. There, at one mean-value k-point, away from Γ, VASP relaxed eleven defect structures with PBEsol, and then, with r²SCAN, the best at each charge that the defect held. A relaxation stops, often at its first step in the second functional, once it is predicted to gain under 4 meV more in the first or 8 meV in the second, and that gain is counted. One that runs out of steps may have up to 50 meV left. The size correction (after Kumagai and Oba) uses a static permittivity of 7.1 to 7.4 by axis.", "Each charge's spin was chosen at a k-point that splits degenerate levels, and in PBEsol unless another came close there, so a higher one may be the true one. Only the nearest neighbours are listed, so longer bonds may be left out.", "The remaining notes are on the crystal's structure and ground state.", "The gap of a halide in r²SCAN is typically 25 to 35% too narrow, by our tests."], "caution": "Some of these results are doubtful; see the notes after them.", "structure": {"cell": {"a": 7.199, "c": 6.981}, "sites": [["Ba", "3a", 0, 0, 0], ["Si", "3b", 0, 0, 0.5], ["F", "18h", 0.1099, 0.8901, 0.643]], "relaxed_in": "r²SCAN", "starting_structure": "a measured one from the Crystallography Open Database"}, "values": {"host_band_gap_eV": 10.16, "stable_charges": [1, 0, -1], "transition_levels": [{"charges": "+1/0", "above_valence_band_eV": 1.4, "below_conduction_band_eV": 8.77}, {"charges": "0/-1", "above_valence_band_eV": 4.46, "below_conduction_band_eV": 5.7}]}, "ground_state": {"method": "r²SCAN", "program": "our DFT code", "energy_above_hull_meV_per_atom": 0, "magnetic_order": "none"}, "notes_on_the_results": {"notes": ["VASP then ran HSE06 on three of the defect's structures and on the perfect cell, with the atoms held. Those are the states that were stable in r²SCAN or might become so, and the hybrid hasn't tested any other charge. The valence-band top is the perfect cell's highest level, moved by r²SCAN's step from its k-point to the true top, and the gap of 10.2 eV is HSE06's by our DFT code.", "As the Fermi level rises through the gap, the defect's charge goes from +1 to 0, then −1. (+1/0) lies 1.40 eV above the valence-band top and 8.77 eV below the conduction-band bottom. (0/−1) lies 4.46 eV above the valence-band top and 5.70 eV below the conduction-band bottom.", "Counting from the valence-band top, the study from r²SCAN's energies, in the same gap, has (+1/0) at 1.51 eV; (0/−1) at 4.42 eV.", "At a charge of −1, it has 1 Si at 1.62 Å, where F had 1 Si at 1.69 Å. At a charge of 0, with one unpaired electron and 90% of the atoms' spin on one O, it has 1 Si at 1.74 Å, where F had 1 Si at 1.69 Å. At a charge of +1, with two unpaired electrons and 84% of the atoms' spin on one O, it has 1 Si at 1.86 Å and 2 F at 2.27 Å, where F had 1 Si at 1.69 Å and 2 F at 2.42 Å, and lies 0.4 Å off the site.", "HSE06 often makes so wide a gap too narrow, by a few tenths of an eV or, in the widest, by over 2 eV, so levels may lie further from one edge or both than is given, and one just inside the true gap may be missed."]}, "run_times": {"this_property": ["Our DFT code, r²SCAN single point (8 atoms, 100 k-points): 5 s on 4 vCPUs (AMD EPYC).", "Our DFT code, HSE06 single point (8 atoms, 54 k-points): 10 s on 16 vCPUs (AMD EPYC).", "Our DFT code, r²SCAN single point with band energies (8 atoms, 160 k-points, bands at 4 k-points): 6 s on 4 vCPUs (AMD EPYC).", "Our DFT code, r²SCAN DFPT Γ-point phonons, permittivity and Born charges with their ground state (8 atoms, 100 k-points, further k-points of its own for the field's response): 11 s on 16 vCPUs (AMD EPYC).", "pydefect, finite-size charge corrections, 12 runs: 2 to 3 s each on 4 vCPUs (AMD EPYC), summing to 28 s.", "Its runs, timed or not, include those on the perfect crystal, and the semilocal search for the defect's structures."]}}